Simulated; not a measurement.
{"formula": "BaMnO2I", "space_group": "Cmcm", "property": "refractive index and optical absorption", "method": {"name": "r²SCAN+U+rVV10 by independent particles, moved to HSE06's gap, without excitons, local fields, phonons or spin–orbit coupling", "program": "dft", "known_error": "We have no test on magnets, and in our tests on 54 other crystals with direct gaps over 1.2 eV, it missed the refractive index measured below the gap by 3% on average."}, "notes": ["In a magnet one shift for all transitions is crude, and those within an ion's own shell, which colour many such crystals, are missing. If p, d or f levels of I form a band edge, spin–orbit coupling mixes them, which can brighten a weak or forbidden transition, though not one that parity forbids, and can shrink the spread between polarisations.", "Spin–orbit coupling, which is left out, narrows the band gap by an estimated 0.28 eV, and may move the onsets by as much.", "The onsets share the error of HSE06's gap. In our tests on 44 magnetic insulators of 3d metals, HSE06 missed the measured gap, mostly an edge of absorption, by 0.7 eV on average, and was usually too wide.", "Coordinates of k are in the reciprocal axes of the conventional cell.", "The remaining notes are on the crystal's structure and ground state.", "In our tests on oxides, the gap in r²SCAN with a U missed measured ones by 0.5 eV on average, and was about as often too wide as too narrow.", "With spin–orbit coupling a gap in r²SCAN+U+rVV10 is usually too narrow, so it needn't be nearer the real one than the gap without.", "r²SCAN+U+rVV10 can choose the wrong magnetic order, or give one to a crystal that really has none."], "values": {"refractive_index_at_long_wavelengths": 1.96, "electronic_permittivity": 3.84, "refractive_index_at_589_nm": 2.01, "refractive_index_at_589_nm_by_polarisation": {"along a": 2.02, "along b": 1.93, "along c": 2.08}, "birefringence_at_long_wavelengths": 0.133, "birefringence_at_589_nm": 0.147, "abbe_number": 25, "onset_of_direct_absorption_at_1_per_μm_eV": 4.07, "onset_above_band_gap_eV": 0.16, "onset_of_direct_absorption_at_10_per_μm_eV": 4.95, "direct_absorption_at_589_nm_per_μm": 0, "efficiency_of_an_ideal_solar_cell_0.5_μm_thick_by_direct_absorption_percent": 0.0}, "structure": {"cell": {"a": 6.122, "b": 13.893, "c": 5.559}, "sites": [["Ba", "4c", 0, 0.107, 0.25], ["Mn", "4c", 0, 0.4949, 0.25], ["O", "8e", 0.2895, 0, 0], ["I", "4c", 0, 0.7361, 0.25]], "relaxed_in": "r²SCAN+U+rVV10 (U = 1.7 eV on Mn)", "starting_structure": "a calculated one from the Alexandria database"}, "ground_state": {"method": "r²SCAN+U+rVV10", "program": "dft", "energy_above_hull_meV_per_atom": 1, "magnetic_order": "antiferromagnetic"}, "notes_on_the_results": {"notes": ["Every transition is moved up by 1.02 eV, which makes the least direct gap 3.97 eV, as in HSE06. The band gap in HSE06 is 3.92 eV, and without phonons nothing is absorbed between the two.", "The transition across r²SCAN+U+rVV10's least direct gap, at the zone-boundary point k = (0.5, 0.5, 0.5), is forbidden or nearly so: its Kane energy 2|p|²/m is under 0.01 eV. The first transition at that point whose mean Kane energy is 1 eV or more lies 1.36 eV higher.", "Some polarisation reaches 1 per μm at 4.01 eV, and at 4.47 eV all of them do, a spread of 0.45 eV. By axis, it is first reached at 4.01 eV along a, 4.47 eV along b and 4.06 eV along c.", "Up to 11 eV, the mean ε₂, smoothed by 0.1 eV, has peaks of 4.0 at 5.3 eV, 3.1 at 5.8 eV and 7.6 at 7.5 eV."]}, "run_times": {"this_property": ["HSE06 single point with band energies (10 atoms, 36 k-points, bands at 5 k-points, spin-polarised): 22 s on 16 vCPUs (AMD EPYC).", "r²SCAN+U+rVV10 single point with independent-particle optics (10 atoms, 160 k-points, 80-point k-mesh for the optics, 119 bands, k·p interpolation between the k-points, spin-polarised): 26 s on 16 vCPUs (AMD EPYC).", "r²SCAN+U+rVV10 single point with independent-particle optics (10 atoms, 160 k-points, 1 k-point for the optics, 40 empty bands, spin-polarised): 47 s on 16 vCPUs (Intel Xeon).", "Together these used 25 vCPU-minutes."]}}